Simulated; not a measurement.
{"material": "amorphous Ta₈₄Si₁₆ oxide", "nominal_atomic_percent": {"O": 70.76, "Si": 4.68, "Ta": 24.56}, "how_its_cells_were_made": "The learned potential PET-MAD-S 1.6 cooled 6 melts of about 98 atoms (starting temperature 4100 to 4400 K) at 90 to 98 K/ps, with its pressure corrected to DFT's, to 45% of their starting temperature, and then to 300 K in a few ps. VASP, in r²SCAN+rVV10 without spin, then relaxed each glass's atoms and volume at 0 K. Springs kept the hot anions from pairing. So fast a quench leaves more disorder than a real glass has, and the composition may really crystallise or unmix.", "cell": "Number 1 of 6. One cell's values scatter about the glass's.", "atoms_in_the_cell": {"O": 70, "Si": 5, "Ta": 24}, "structure": {"method": "A learned potential's quench, last relaxed in r²SCAN+rVV10 by our DFT code.", "cubic_cell_side_angstrom": 11.528, "positions_angstrom": {"O": [[7.72, 3.33, 5.98], [5.02, 8.2, 2.48], [8.31, 5.4, 7.92], [2.62, 7.82, 10.83], [7.84, 8.86, 6.62], [2.25, 6.86, 2.96], [7.33, 7.33, 3.13], [4.73, 9.85, 11.25], [2.99, 0.66, 7.72], [2.11, 4.99, 1.12], [5.09, 7.48, 9.91], [9.06, 6.95, 5.31], [4.02, 7.38, 5.19], [4.3, 11.03, 3.0], [9.09, 2.45, 8.4], [6.98, 1.53, 10.32], [11.06, 3.44, 10.5], [2.64, 10.97, 4.93], [2.71, 9.28, 1.73], [4.36, 5.15, 4.35], [11.05, 6.5, 3.39], [5.07, 3.92, 6.32], [0.6, 1.38, 5.76], [9.77, 6.13, 10.06], [5.84, 0.72, 1.38], [6.49, 3.49, 3.74], [1.31, 0.89, 3.09], [0.98, 9.62, 3.51], [9.85, 7.56, 7.78], [0.18, 1.62, 0.71], [0.37, 7.44, 0.77], [7.61, 1.3, 3.31], [3.15, 2.33, 5.47], [5.57, 3.27, 0.4], [2.42, 4.85, 6.12], [8.79, 4.74, 3.56], [4.56, 5.6, 1.87], [6.28, 9.89, 8.55], [6.9, 10.72, 4.87], [10.41, 9.13, 5.82], [5.16, 1.22, 4.69], [2.75, 2.48, 0.51], [7.11, 10.46, 11.02], [9.6, 8.67, 3.08], [7.24, 5.32, 11.0], [4.97, 10.61, 6.47], [10.88, 5.18, 7.94], [0.54, 3.47, 4.38], [3.9, 3.15, 2.76], [7.97, 7.99, 9.82], [2.2, 11.42, 0.78], [1.14, 3.06, 7.84], [6.75, 1.03, 7.13], [9.61, 2.07, 5.24], [3.48, 6.41, 7.98], [9.98, 2.47, 2.73], [8.85, 11.26, 7.0], [9.15, 6.54, 1.39], [5.96, 6.13, 6.93], [2.46, 10.4, 9.72], [6.33, 3.79, 8.96], [4.29, 0.71, 10.06], [4.07, 4.93, 10.72], [11.05, 4.63, 1.4], [6.91, 9.94, 2.37], [1.71, 1.28, 10.05], [8.61, 3.15, 0.28], [6.93, 7.97, 0.58], [1.67, 5.43, 9.7], [10.34, 11.46, 3.86]], "Si": [[9.65, 6.12, 8.44], [9.24, 8.13, 6.39], [1.68, 1.34, 0.16], [6.6, 8.37, 2.14], [2.88, 0.4, 9.31]], "Ta": [[2.43, 10.81, 2.9], [6.22, 11.48, 3.26], [6.38, 8.9, 10.11], [6.98, 10.58, 6.79], [8.36, 2.94, 3.97], [9.14, 6.63, 3.41], [3.79, 0.37, 5.98], [0.44, 4.23, 9.11], [6.79, 4.46, 7.28], [4.8, 3.18, 4.37], [5.85, 0.29, 11.14], [4.15, 5.86, 6.26], [0.71, 6.18, 1.9], [6.95, 3.38, 10.78], [11.37, 1.6, 4.07], [2.91, 9.58, 11.41], [3.47, 6.42, 9.85], [4.04, 6.78, 3.26], [8.37, 6.72, 11.27], [1.55, 3.19, 5.95], [8.57, 1.61, 6.95], [10.73, 9.67, 4.06], [10.42, 3.05, 0.81], [3.72, 4.08, 1.0]]}}, "density": {"method": "The volume that VASP's r²SCAN+rVV10 gave after the learned potential's quench.", "known_error": "It was 4% from the measured density (root mean square) in 45 oxide glasses and dense films.", "g_per_cm3": 6.07}, "thermal_conductivity": {"method": "Calculated by the harmonic theory of Allen and Feldman, in r²SCAN+rVV10 without spin, by our plane-wave PAW DFT code. That relaxed the cell's atoms again at its volume, to 0.003 eV/Å, and found its force constants by perturbation theory, at 500 eV and Γ. They were interpolated to 4×4×4 wavevectors, with the long-ranged forces of the Born charges. A mode's diffusivity sums its couplings to the others by the heat flux, and we gave that sum's delta function a Gaussian's standard deviation of 1.1 meV, which is four spacings of the lower half of the modes. The modes have Bose–Einstein statistics, and the structure is frozen at every temperature. Anharmonicity, the long free paths of sound waves, any electrons' heat and a film's interfaces are left out.", "known_error": "It usually reads low, and it failed its check on films. For about 55 bulk oxide glasses at room temperature, it gave a median 0.8 of the measured value, and 0.65 to 1.1 for eight in ten. About a quarter of those were measured as diffusivities, which we multiplied by our own heat capacities. For 19 oxide and nitride films the median was 0.8 too, but that range was 0.5 to 1.6, and it predicted the changes between one laboratory's films no better than assuming none. In–Zn and In–Ga–Zn oxides read 0.45 to 0.75, and no oxide of Hf or Zr could be checked. Other temperatures are nearly unchecked, and the cold values can be much lower still, as Si₃N₄'s was at 100 K.", "cautions": ["Some of these results are doubtful; see the notes after them."], "at_300_k_w_per_m_k": 0.558, "along_x_y_and_z_at_300_k_w_per_m_k": [0.558, 0.504, 0.612], "by_temperature_w_per_m_k": {"100 K": 0.306, "150 K": 0.402, "200 K": 0.469, "250 K": 0.519, "300 K": 0.558, "400 K": 0.612, "500 K": 0.645, "600 K": 0.667}, "notes_on_the_results": {"cautions": ["In this cell, some interpolated modes away from Γ are imaginary, and are left out."]}}, "dielectric_response": {"method": "Perturbation theory in r²SCAN+rVV10 by our DFT code, on a shifted 2×2×2 mesh, with the ions' part from the harmonic modes at Γ. One soft mode can dominate that part in a cell.", "known_error": "These weren't themselves checked against measurements. In 356 oxide cells both constants were a median 2% above those of a method in VASP, whose static constant erred by about 25% against measured oxides. That one was 1.6 to 1.8 times too high for five of nine films with much La or Zr, and only 0.4 to 0.6 of the four highest measured constants, those of Nb₂O₅, SrTa₂O₆, LaLuO₃ and a bismuth borate.", "electronic_dielectric_constant": 3.53, "static_dielectric_constant": 12.2, "mean_born_charges_e": {"O": -2.25, "Si": 3.98, "Ta": 5.74}}, "run_times": ["r²SCAN+rVV10 relaxation, perturbation theory with a field and Allen–Feldman sums in our DFT code (99 atoms): 608 s on 16 vCPUs (AMD EPYC)."]}